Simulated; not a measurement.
{"formula": "Mg2In5", "space_group": "C2/c", "property": "optical response and colour of a metal", "method": {"name": "r²SCAN", "program": "dft", "known_error": "In our tests on 21 metals, its reflectance near 633 nm missed the measured one by 4 percentage points in the median, but by 19 to 28 in copper, TiN and AuAl₂, and in an earlier test by 38 in VN."}, "notes": ["The spectrum is that of independent particles, without local fields or spin–orbit coupling. The free electrons' damping isn't calculated, but taken as 0.1 eV. The transitions between bands are smeared by 0.1 eV, and their lifetimes, which would smooth peaks and dips, are left out.", "A reflectance is a flat surface's at normal incidence, and the colour is that of its mirror reflection in daylight. They and ε are means over polarisations. The film is free-standing and has that mean ε, and the sunlight is AM1.5G. The sphere is far smaller than the wavelength, and a value for a range is a mean over photon energy.", "The lowest plasmon is taken as the first energy at which ε₁ rises through zero with an ε₂ under 2, or under 5 if that zero is sharp. The strongest peak of energy loss can lie far higher. Over 8 eV ε₁ often grazes zero, so the plasmon can be many eV wide, and another zero could have counted. Its energy hasn't been tested against measurement."], "caution": "The crystal's structure or ground state is in some doubt; see the notes after the results.", "values": {"unscreened_plasma_energy_of_free_electrons_eV": 7.11, "least_unscreened_plasma_energy_over_polarisations_eV": 6.84, "polarisation_of_plasmon_and_onset": "none, as they are those of the mean ε", "lowest_plasmon_eV": 11.23, "interband_onset_eV": null, "reflectance_percent": {"450 nm": 91, "550 nm": 91, "633 nm": 91, "650 nm": 91}, "permittivity_at_633_nm": {"ε1": -41, "ε2": 13}, "interband_ε2": {"0.5 eV": 247, "0.75 eV": 136, "1 eV": 81, "1.25 eV": 46, "1.5 eV": 28, "2 eV": 12, "3 eV": 3.6, "5 eV": 0.81}, "plasmonic_quality_−ε1/ε2_at_633_nm": 3.1, "colour_CIELAB": {"L*": 96, "a*": 0, "b*": 0, "C*": 0}, "sunlight_absorbed_by_an_opaque_piece_percent": 9, "daylight_through_a_10_nm_film_percent": 16, "width_of_hyperbolic_range_eV": 0.0, "absorption_of_a_small_sphere_in_water_um2_per_um3": {"400 to 700 nm": 3.3, "700 to 1350 nm": 0.8}, "mean_interband_ε2_from_800_to_2500_nm": 94}, "structure": {"cell": {"a": 15.055, "b": 5.548, "c": 8.227, "beta": 94.41}, "sites": [["Mg", "8f", 0.0738, 0.1677, 0.1075], ["In", "4e", 0, 0.6835, 0.25], ["In", "8f", 0.1311, 0.3317, 0.4631], ["In", "8f", 0.2178, 0.1472, 0.8259]], "relaxed_in": "r²SCAN", "starting_structure": "a calculated one from the Alexandria database"}, "ground_state": {"method": "r²SCAN", "program": "dft", "energy_above_hull_meV_per_atom": 47, "magnetic_order": "none"}, "notes_on_the_results": {"notes": ["The free electrons' plasma energy is 7.11 eV (7.5 at 24° from a, 7.0 at 20° from c and 6.8 along b). With the transitions between bands, the lowest plasmon lies at 11.23 eV, where the mean ε₁ rises through zero and ε₂, with the free electrons' part, is 0.09.", "The mean ε₂ of the transitions between bands is already over 1 at 0.3 eV, the lowest energy that is looked at, so no onset is given. But it falls under 1 higher up. Counting only energies below 5 eV, it stays there longest from 4.64 eV, and that stretch lasts up to 20 eV, as far as is looked. A clear window, in which it stays under 1 just above the plasmon, is looked for only where the plasmon lies under 5 eV.", "The absorption of a small sphere of it in water has no strong, clear peak between 0.5 and 5 eV, but rises to 94 μm² per μm³ by 5 eV. The sphere's plasmon needs ε₁ near −3.5 and a small ε₂.", "The remaining notes are on the crystal's structure and ground state.", "The crystal lies 47 meV per atom above another structure of this formula, one built by analogy with a form of Ti₂In₅, in space group P4/mbm."]}, "run_times": {"this_property": ["r²SCAN single point with independent-particle optics (14 atoms, 192 k-points, 96-point k-mesh for the optics, 183 bands, k·p interpolation between the k-points): 43 s on 16 vCPUs (AMD EPYC)."]}}